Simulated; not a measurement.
{"formula": "NaLiGa2Si4O12", "space_group": "C2", "property": "band gap", "method": {"name": "HSE06, without phonons or spin–orbit coupling, but for the values that name the coupling", "program": "dft"}, "notes": ["HSE06's band edges were sought on its k-mesh, at points where the ground state's bands lie at or near their edges, and where its own levels pointed to a narrower gap. So a place that symmetry doesn't fix is usually taken from those bands, and is only rough.", "Coordinates of k are in the reciprocal axes of the conventional cell."], "structure": {"cell": {"a": 9.553, "b": 8.652, "c": 5.275, "beta": 108.91}, "sites": [["Na", "2a", 0, -0.0017, 0], ["Li", "2b", 0, 0.551, 0.5], ["Ga", "2a", 0, 0.3925, 0], ["Ga", "2b", 0, 0.1958, 0.5], ["Si", "4c", 0.2049, 0.7036, 0.0028], ["Si", "4c", 0.2061, 0.8859, 0.5055], ["O", "4c", 0.1123, 0.3777, 0.3892], ["O", "4c", 0.1138, 0.2153, 0.8881], ["O", "4c", 0.1339, 0.5359, 0.9244], ["O", "4c", 0.1403, 0.0562, 0.4415], ["O", "4c", 0.1451, 0.8049, 0.7271], ["O", "4c", 0.1455, 0.787, 0.2262]], "relaxed_in": "r²SCAN", "starting_structure": "a calculated one from the Materials Project"}, "values": {"band_gap_eV": 6.47, "gap_type": "indirect", "valence_top_at": "near k = (0, 0.54, 0)", "conduction_bottom_at": "Γ", "least_direct_gap_eV": 6.62, "least_direct_gap_at": "Γ", "band_gap_with_spin_orbit_eV": 6.47}, "ground_state": {"method": "r²SCAN", "program": "dft", "energy_above_hull_meV_per_atom": 10, "band_gap_eV": 5.34, "magnetic_order": "none"}, "notes_on_the_results": {"notes": ["Spin–orbit coupling doesn't change the gap in r²SCAN on this structure, and so is taken not to change HSE06's."], "on_the_method": {"known_error": "In our tests on 19 crystals other than halides to which it gave over 6 eV, HSE06 missed the measured gap, mostly an edge of absorption, by 0.65 eV on average, and was usually too narrow."}}, "run_times": {"this_property": ["HSE06 single point with band energies (20 atoms, 30 k-points, bands at 5 k-points): 14 s on 16 vCPUs (AMD EPYC 9R45).", "r²SCAN+SOC single point with band energies (20 atoms, 48 k-points, with a search for the band edges over many further k-points): 73 s on 16 vCPUs (Intel Xeon).", "Together these used 23 vCPU-minutes.", "Of these, the runs added for a study of the band edges with spin–orbit coupling (methods run: r²SCAN+SOC) used 19 vCPU-minutes.", "A calculation may also rest on runs that weren't added for it."]}}